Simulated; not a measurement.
{"formula": "InVO4", "space_group": "P2/c", "property": "point defect", "of": {"defect": "In vacancy"}, "method": {"name": "HSE06 supercell at one k-point, with the atoms held where r²SCAN left them after a search in PBEsol, and corrected for its size", "program": "VASP 6.6.1, with our DFT code for the band gap and the permittivities, and pydefect 0.10.1 for the correction", "known_error": "This sort of defect wasn't checked systematically, but donors' levels deeper than 0.1 eV were 0.3 eV from measured ones on average, and anion vacancies' 0.5 eV."}, "notes": ["Charges from +3 to −3 were calculated, in a supercell of 96 atoms whose images lie 11.0 Å apart. There, at one mean-value k-point, away from Γ, VASP relaxed 47 defect structures with PBEsol, and then, with r²SCAN, the best at each charge that the defect held. A relaxation stops, often at its first step in the second functional, once it is predicted to gain under 4 meV more in the first or 8 meV in the second, and that gain is counted. One that runs out of steps may have up to 50 meV left. The size correction (after Kumagai and Oba) uses a static permittivity of 19 to 47 by axis.", "Each charge's spin was chosen at a k-point that splits degenerate levels, and in PBEsol unless another came close there, so a higher one may be the true one. Only the nearest neighbours are listed, so longer bonds may be left out.", "The remaining notes are on the crystal's structure and ground state.", "A real form can lie above another if it is made at high pressure or temperature. DFT can also misrank two forms, as r²SCAN puts rutile above anatase, and hcp Co above bcc.", "The gap in r²SCAN is typically 20 to 30% too narrow, by our tests."], "caution": "Some of these results are doubtful; see the notes after them.", "structure": {"cell": {"a": 4.737, "b": 5.632, "c": 4.942, "beta": 92.15}, "sites": [["In", "2e", 0, 0.2005, 0.25], ["V", "2f", 0.5, 0.6809, 0.25], ["O", "4g", 0.2515, 0.1235, 0.611], ["O", "4g", 0.2897, 0.4032, 0.0441]], "relaxed_in": "r²SCAN", "starting_structure": "a calculated one from the Materials Project"}, "values": {"host_band_gap_eV": 3.04, "stable_charges": [3, 2, 1, -3], "transition_levels": [{"charges": "+3/+2", "above_valence_band_eV": 0.05, "below_conduction_band_eV": 2.99}, {"charges": "+2/+1", "above_valence_band_eV": 1.26, "below_conduction_band_eV": 1.77}, {"charges": "+1/-3", "above_valence_band_eV": 1.6, "below_conduction_band_eV": 1.43}]}, "ground_state": {"method": "r²SCAN", "program": "our DFT code", "energy_above_hull_meV_per_atom": 57, "magnetic_order": "none"}, "notes_on_the_results": {"notes": ["VASP then ran HSE06 on eight of the defect's structures and on the perfect cell, with the atoms held. Those are the states that were stable in r²SCAN or might become so, and the hybrid hasn't tested any other charge. The valence-band top is the perfect cell's highest level, moved by r²SCAN's step from its k-point to the true top, and the gap of 3.0 eV is HSE06's by our DFT code.", "As the Fermi level rises through the gap, the defect's charge goes from +3 to +2, then +1, then −3. (+3/+2) lies 0.05 eV above the valence-band top and 2.99 eV below the conduction-band bottom. (+2/+1) lies 1.26 eV above the valence-band top and 1.77 eV below the conduction-band bottom. (+1/−3) lies 1.60 eV above the valence-band top and 1.43 eV below the conduction-band bottom. It takes more than one electron at once (negative U), and there the charge 0 lies 0.45 eV higher, −1 lies 0.75 eV higher and −2 lies 0.34 eV higher.", "Counting from the valence-band top, the study from r²SCAN's energies, in the same gap, has (+3/+2) at 0.25 eV; (+2/+1) at 1.23 eV; (+1/−3) at 1.45 eV.", "At a charge of −3, its 6 nearest O (at first 2.08 to 2.30 Å away) move about 0.05 Å outwards. At a charge of +1, with two unpaired electrons and 94% of the atoms' spin on two O, one O atom nearby moves 1.9 Å, into the empty site, and then has 1 O at 1.23 Å. At a charge of +2, with one unpaired electron and 75% of the atoms' spin on two O, one O atom nearby moves 2.3 Å, into the empty site, and then has 2 O at 1.37 Å. At a charge of +3, one O atom nearby moves 2.4 Å, into the empty site, and then has 2 O at 1.30 Å.", "At a charge of +3, HSE06 leaves a force of 2.1 eV/Å, net of any in the perfect cell, on an atom, so that state might gain up to some tenths of an eV by relaxing.", "At a charge of −1 or above, the vacancy's holes can bond the anions around it in many ways. So further starting structures brought those anions together, or moved one towards the empty site. The most promising new structures, if any, were also relaxed in r²SCAN, and count where it finds them clearly lower. A still lower one isn't ruled out. That near the valence-band top, and at so high a charge, (+3/+2) may not lie in the gap at all, given the error of the correction for the cell's size.", "In the study in r²SCAN, the last hole at a charge of +3 is bound hardly more deeply, if at all, than one that traps itself in the perfect crystal, which gains perhaps 0.20 eV with its self-interaction avoided. So it may belong or pass to the host, and that charge may not be stable. In such a compound of V, HSE06's gap may be too wide as well as too narrow, and the levels' depths err with it.", "The remaining notes are on the crystal's structure and ground state.", "The crystal lies 57 meV per atom above another structure of this formula, a measured one (COD 2106117) in space group Cmcm."]}, "run_times": {"this_property": ["Our DFT code, r²SCAN single point (12 atoms, 72 k-points): 10 s on 4 vCPUs (AMD EPYC).", "Our DFT code, HSE06 single point with band energies (12 atoms, 72 k-points, bands at 2 k-points): 41 s on 16 vCPUs (AMD EPYC).", "Our DFT code, r²SCAN single point with band energies (12 atoms, 160 k-points, bands at 4 k-points): 9 s on 4 vCPUs (AMD EPYC).", "Our DFT code, r²SCAN DFPT Γ-point phonons, permittivity and Born charges with their ground state (12 atoms, 108 k-points, further k-points of its own for the field's response): 29 s on 16 vCPUs (AMD EPYC).", "pydefect, finite-size charge corrections, 64 runs: 2 to 5 s each on 4 vCPUs, summing to 2.6 min.", "Its runs, timed or not, include those on the perfect crystal, and the semilocal search for the defect's structures."]}}